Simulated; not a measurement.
{"formula": "MgNbIrZn", "space_group": "F-43m", "property": "relaxed structure and formation energy", "method": {"name": "r²SCAN", "program": "dft", "known_error": "On alloys and other crystals with few anions or none in our tests, it missed measured formation enthalpies by 0.05 eV per atom and volumes by 1.5% on average. Its competing phases and elements may have used any of our builds. Put on one zero, their energies agreed within 0.13 meV per atom in nine of ten, but about one magnetic run in fifty ended in another state."}, "notes": ["A learned potential took the relaxation's first steps, and DFT finished it. No distortion of lower symmetry was looked for, except any that an order of spins or orbitals brings, so the crystal may be unstable against one.", "The values with spin–orbit coupling rest on a further run, with no atom moved. All the others leave it out.", "The hull is built from a list of measured and predicted phases of these elements, in the same method. Most of those were relaxed by a learned potential and then loosely by DFT, which in a few left the potential's cell as it was.", "In our tests the cohesive energies of 22 transition metals missed by 0.4 eV per atom on average, and a compound carries its elements' errors in proportion.", "Our list of phases has no other structure of this formula, so none was compared.", "In an intermetallic compound, boride, carbide or silicide of a transition metal, the gap in r²SCAN can be too wide as well as too narrow."], "caution": "Some of these results are doubtful; see the notes after them.", "values": {"formation_energy_eV_per_atom": -0.398, "energy_above_hull_meV_per_atom": 50, "cohesive_energy_eV_per_atom": 4.58, "band_gap_eV": 0.18, "gap_is_direct": false, "least_direct_gap_eV": 0.77, "density_g_per_cm3": 9.97, "volume_Å3_per_atom": 15.61, "magnetic_order": "none", "formation_energy_with_spin_orbit_eV_per_atom": -0.395, "band_gap_with_spin_orbit_eV": 0.16, "least_direct_gap_with_spin_orbit_eV": 0.73, "dimensions_of_bonding": 3, "is_polar": false, "nearest_neighbours_Å": {"Mg–Ir": 2.73, "Mg–Zn": 2.73, "Nb–Ir": 2.73}, "neighbours": {"Mg": "4 Ir at 2.73 Å, 4 Zn at 2.73 Å and 6 Nb at 3.15 Å", "Nb": "4 Ir at 2.73 Å, 4 Zn at 2.73 Å and 6 Mg at 3.15 Å", "Ir": "4 Mg at 2.73 Å, 4 Nb at 2.73 Å and 6 Zn at 3.15 Å", "Zn": "4 Mg at 2.73 Å, 4 Nb at 2.73 Å and 6 Ir at 3.15 Å"}, "lowest_mixture_of_other_formulas": [{"formula": "Mg2IrZn3", "space_group": "R-3m", "share_of_atoms": 0.45, "formation_energy_eV_per_atom": -0.386, "structure_is_from": "Alexandria"}, {"formula": "Nb3Ir", "space_group": "Pm-3n", "share_of_atoms": 0.3, "formation_energy_eV_per_atom": -0.487, "structure_is_from": "the Materials Project"}, {"formula": "Mg2NbIr3", "space_group": "Cmmm", "share_of_atoms": 0.15, "formation_energy_eV_per_atom": -0.582, "structure_is_from": "Alexandria"}, {"formula": "Mg2IrZn", "space_group": "Cmcm", "share_of_atoms": 0.1, "formation_energy_eV_per_atom": -0.406, "structure_is_by_analogy": true}], "energy_above_that_mixture_meV_per_atom": 50}, "structure": {"cell": {"a": 6.298}, "sites": [["Mg", "4a", 0, 0, 0], ["Nb", "4b", 0.5, 0.5, 0.5], ["Ir", "4c", 0.25, 0.25, 0.25], ["Zn", "4d", 0.75, 0.75, 0.75]], "relaxed_in": "r²SCAN", "before_relaxation": {"source": "a calculated one from the Open Quantum Materials Database", "space_group": "F-43m", "cell": {"a": 6.338}, "sites": [["Mg", "4a", 0, 0, 0], ["Nb", "4b", 0.5, 0.5, 0.5], ["Ir", "4c", 0.25, 0.25, 0.25], ["Zn", "4d", 0.75, 0.75, 0.75]]}}, "notes_on_the_results": {"notes": ["With a gap as narrow as this crystal's, r²SCAN can put the wrong valley lowest, as it does in Ge.", "The formation energy is relative to hcp Mg, bcc Nb, fcc Ir and hcp Zn.", "No moments survive from a start with parallel spins.", "The band gap is indirect, from L to X. The least direct gap lies at X."]}, "run_times": {"relaxation_and_ground_state": ["The learned potential PET-MAD, first guess at the structure, which DFT may not use (4 atoms): 16 s on 4 vCPUs (AMD EPYC).", "r²SCAN single point, 4 runs (4 atoms): from 3 s (9×9×9 k-mesh) to 5 s (6×6×6 k-mesh) on 4 vCPUs (AMD EPYC), summing to 18 s.", "r²SCAN relaxation (4 atoms, 7×7×7 k-mesh, 5 steps): 8 s on 4 vCPUs (AMD EPYC).", "r²SCAN single point with band energies, 2 runs (4 atoms, 7×7×7 k-mesh): 4 s (bands at 6 k-points) and 6 s (bands at 74 k-points) on 4 vCPUs (AMD EPYC).", "r²SCAN+SOC single point with band energies (4 atoms, 6×6×6 k-mesh, bands at 9 k-points): 8 s on 4 vCPUs (AMD EPYC).", "Together these used 4.0 vCPU-minutes."]}}